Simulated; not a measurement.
{"formula": "CoBe3", "space_group": "I4/mmm", "property": "Bader charges", "method": {"name": "r²SCAN, with Bader's analysis of the density", "program": "our DFT code", "known_error": "In our tests on over 100 crystals, our DFT code's and VASP's mean charges of an element differed by 0.01 e in the median, and by about 0.3 e at most, in perchlorates, where our DFT code's match a calculation with all the electrons."}, "notes": ["Sites are numbered by element in the order of the structure's list, and are given only where an element's atoms differ by 0.05 e or more.", "A Bader charge is not an oxidation state: in a salt it's usually smaller, and in an alloy it also counts how the atoms share the space.", "Our own script averages the atoms' charges, and gives any maximum of the density on a bond between two like atoms of a non-metal or metalloid to those atoms.", "Electrons between the atoms, as in an electride, count as an atom's unless the density has a maximum there.", "The remaining notes are on the crystal's structure and ground state.", "r²SCAN can give a metal moments that are too large, or that the real one lacks, and can choose the wrong order."], "structure": {"cell": {"a": 3.087, "c": 6.984}, "sites": [["Co", "2a", 0, 0, 0], ["Be", "2b", 0, 0, 0.5], ["Be", "4d", 0, 0.5, 0.25]], "relaxed_in": "r²SCAN", "starting_structure": "a calculated one from the Materials Project"}, "values": {"mean_charges_e": {"Co": -4.32, "Be": 1.44}, "charges_of_unlike_sites_e": {"Be1": 1.5, "Be2": 1.41}, "mean_basin_volumes_Å3": {"Co": 26.0, "Be": 2.4}}, "ground_state": {"method": "r²SCAN", "program": "our DFT code", "energy_above_hull_meV_per_atom": 0, "magnetic_order": "ferromagnetic"}, "run_times": {"this_property": ["Our DFT code, r²SCAN single point with Bader charges (4 atoms, 6,912 k-points, spin-polarised): 80 s on 4 vCPUs (Intel Xeon)."]}}